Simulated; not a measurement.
{"formula": "AgCd2PuO6", "space_group": "R3", "property": "magnetic ordering temperature, exchange couplings and magnons", "method": {"name": "r²SCAN+U (U = 1 eV on Pu) fit to collinear orders' energies, with a classical Monte Carlo", "program": "The DFT code and UppASD 6.0.2", "known_error": "Our tests had too few crystals with such spins to give its error."}, "notes": ["The couplings are from the energies of collinear orders, with the relaxed crystal held. 12 runs were made, in cells of up to 40 atoms. The k-meshes have 36 to 75 points.", "The Curie–Weiss temperature is much rougher than an ordering temperature, and can have the wrong sign where couplings compete.", "With the same couplings, quantum spins S would have mean-field and Curie–Weiss temperatures (S + 1)/S times as large as these classical ones.", "With a U the couplings and magnons may still be too strong. Classical spins order too low, which can hide that in the temperature.", "The remaining notes are on the crystal's structure and ground state.", "r²SCAN+U can choose the wrong magnetic order, or give one to a crystal that really has none."], "caution": "Some of these results are doubtful; see the notes after them.", "values": {"neel_temperature_K": null}, "structure": {"cell": {"a": 5.674, "c": 15.051}, "sites": [["Ag", "3a", 0, 0, 0], ["Cd", "3a", 0, 0, 0.2091], ["Cd", "3a", 0, 0, 0.722], ["Pu", "3a", 0, 0, 0.5112], ["O", "9b", 0.0081, 0.7241, 0.5944], ["O", "9b", 0.0438, 0.3517, 0.1055]], "relaxed_in": "r²SCAN+U (U = 1 eV on Pu)", "starting_structure": "a calculated one from the Alexandria database"}, "ground_state": {"method": "r²SCAN+U", "program": "dft", "energy_above_hull_meV_per_atom": 129, "magnetic_order": "antiferromagnetic"}, "notes_on_the_results": {"notes": ["Because of the f moments of Pu, none of the figures below is given as a value.", "They are fitted to E = −Σ J e·e over pairs of unit vectors, so a positive J favours parallel spins. There are 3 couplings, out to 8.3 Å, which take in those of longer bonds. The fit misses the energies by 0.01 meV per spin, where those energies span 6.9 meV per spin. The spins are Pu 1.0 μB, as their shares of the net moment when all are parallel. Spin–orbit coupling is left out, and the functional describes the f moments of Pu badly, so what follows may be far from the truth.", "The chief couplings in meV, each with the first atom's number of such neighbours and how their spins lie: Pu–Pu −0.33 (6 at 5.67 Å, parallel), −0.89 (6 at 5.99 Å, opposed), −0.26 (6 at 8.25 Å, opposed).", "All of one atom's couplings add up to: Pu +4.93 meV. In such a sum each counts as positive where it favours this order. In the model, parallel spins lie 6.9 meV per spin above this order, with the structure held.", "In the model this order is stable against every small turn, so no spiral, canting or other order lies lower.", "In a classical Monte Carlo (UppASD) it orders at 14 K, against 19 K in mean field. The Curie–Weiss temperature is −34 K for these classical spins.", "Magnons, by UppASD's linear spin-wave theory without anisotropy: their band is 14 meV wide, and long waves travel at 10 km/s in the fastest direction and 4.4 in the slowest.", "The remaining notes are on the crystal's structure and ground state.", "The ground state's moments on plutonium are the spins alone, without the orbital moments that spin–orbit coupling brings. The real moments on plutonium, and their order, may be quite different, or they may vanish."]}, "run_times": {"this_property": ["r²SCAN+U single point, 2 runs (20 atoms, 64 k-points, spin-polarised): 1.8 to 2.0 min each on 4 vCPUs (Intel Xeon).", "r²SCAN+U single point, 10 runs (spin-polarised): from 76 s (20 atoms, 75 k-points) to 6.8 min (40 atoms, 45 k-points) on 16 vCPUs (Intel Xeon), summing to 30 min.", "UppASD, classical Heisenberg Monte Carlo temperature scan with the model's ground state and spin waves (2 spins and 18 couplings per cell, supercells of some thousands of spins): 18 s on 16 vCPUs (AMD EPYC).", "Together these used 8.3 vCPU-hours."]}}